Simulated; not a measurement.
{"formula": "Cu2PuCl8", "space_group": "P-1", "property": "Bader charges", "method": {"name": "r²SCAN+U+rVV10 (U = 3 eV on Cu), with Bader's analysis of the density", "program": "our DFT code", "known_error": "In our tests on over 100 crystals, our DFT code's and VASP's mean charges of an element differed by 0.01 e in the median, and by about 0.3 e at most, in perchlorates, where our DFT code's match a calculation with all the electrons."}, "notes": ["Sites are numbered by element in the order of the structure's list, and are given only where an element's atoms differ by 0.05 e or more.", "A Bader charge is not an oxidation state: in a salt it's usually smaller, and in an alloy it also counts how the atoms share the space.", "Our own script averages the atoms' charges, and gives any maximum of the density on a bond between two like atoms of a non-metal or metalloid to those atoms.", "The values leave out spin–orbit coupling.", "The remaining notes are on the crystal's structure and ground state.", "A partly filled 5f shell has several states in r²SCAN, and a calculation can end in one that is up to 0.1 eV per atom above the lowest, with another gap and another ranking of the magnetic orders. An order of the 5f electrons can distort a crystal far more here than it really does: in our tests it strained a cubic one by 3.5%.", "r²SCAN puts the filled 5f levels of plutonium too high and the empty ones too low, so the real gap may be much wider than r²SCAN's, as it was by 1.5 to 2 eV in our tests of three dioxides.", "r²SCAN+U+rVV10 can choose the wrong magnetic order, or give one to a crystal that really has none."], "caution": "The crystal's structure or ground state is in some doubt; see the notes after the results.", "structure": {"cell": {"a": 6.135, "b": 6.227, "c": 7.38, "alpha": 99.91, "beta": 94.74, "gamma": 99.99}, "sites": [["Cu", "2i", 0.2768, 0.4804, 0.3546], ["Pu", "1a", 0, 0, 0], ["Cl", "2i", 0.0757, 0.7417, 0.6956], ["Cl", "2i", 0.1364, 0.7429, 0.2088], ["Cl", "2i", 0.383, 0.2527, 0.0576], ["Cl", "2i", 0.3961, 0.2807, 0.5594]], "relaxed_in": "r²SCAN+U+rVV10 (U = 3 eV on Cu)", "starting_structure": "a calculated one from the Alexandria database"}, "values": {"mean_charges_e": {"Cu": 1.01, "Pu": 2.26, "Cl": -0.54}, "charges_of_unlike_sites_e": {"Cl1": -0.56, "Cl2": -0.57, "Cl3": -0.56, "Cl4": -0.45}, "mean_basin_volumes_Å3": {"Cu": 11.1, "Pu": 17.9, "Cl": 28.9}}, "ground_state": {"method": "r²SCAN+U+rVV10", "program": "our DFT code", "energy_above_hull_meV_per_atom": 66, "magnetic_order": "ferrimagnetic"}, "notes_on_the_results": {"notes": ["The remaining notes are on the crystal's structure and ground state.", "The crystal's relaxation moved far from the starting structure.", "The crystal's relaxation began in space group C2/m with 11 atoms in the primitive cell, and didn't keep that symmetry.", "The ground state's moments on plutonium are the spins alone, without the orbital moments that spin–orbit coupling brings. The real moments on plutonium, and their order, may be quite different, or they may vanish."]}, "run_times": {"this_property": ["Our DFT code, r²SCAN+U+rVV10 single point with Bader charges (11 atoms, 144 k-points, spin-polarised): 6.6 min on 16 vCPUs (Intel Xeon)."]}}